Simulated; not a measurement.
{"formula": "V6O5F19", "space_group": "Cm", "property": "effective masses", "method": {"name": "r²SCAN+U+rVV10 without spin–orbit coupling or phonons, as the bare bands' conductivity masses, averaged over each edge's carriers at 300 K", "program": "The DFT code and BoltzTraP2 26.3.1"}, "notes": ["A carrier's mass is the harmonic mean over directions.", "The distance to the next band is the least at one k-point, among the states within 0.1 eV of the edge.", "The moments are held in their order, which a real crystal may have lost at 300 K. Another order, even of nearly the same energy, can halve or double a heavy mass.", "Values are capped at 50 mₑ. A heavier mass is only rough, and the interpolation's noise can make it far too light.", "These masses can depend strongly on the U, and with the same U two codes differed by a quarter in one of our tests. Real carriers in such a crystal may hop as small polarons, which are left out.", "The remaining notes are on the crystal's structure and ground state.", "In our tests on five chlorides and bromides, the gap in r²SCAN with a U was up to 1.5 eV too narrow. We have tested no fluoride, whose gap may be several eV too narrow.", "r²SCAN+U+rVV10 can choose the wrong magnetic order, or give one to a crystal that really has none.", "A U can give moments to a compound with one d electron that really has none, as it does the metal SrVO₃, and VO₂, whose ions really pair."], "caution": "Some of these results are doubtful; see the notes after them.", "values": {"electron_mass_mₑ": 9.7, "electron_masses_by_direction_mₑ": {"along [101]": 3.3, "along [10−1]": "over 50", "along b": "over 50"}, "electron_mass_within_layers_mₑ": 6.5, "electron_density_of_states_mass_mₑ": 11, "effective_density_of_conduction_states_at_300_K_per_cm3": 9.1e+20, "distance_to_the_next_conduction_band_of_its_spin_eV": 0.03, "hole_mass_mₑ": 14, "hole_masses_by_direction_mₑ": {"along [10−1]": 6.7, "along [101]": 14, "along b": "over 50"}, "hole_mass_within_layers_mₑ": 9.1, "hole_density_of_states_mass_mₑ": 7.6, "effective_density_of_valence_states_at_300_K_per_cm3": 5.2e+20, "distance_to_the_next_valence_band_of_its_spin_eV": 1.5}, "structure": {"cell": {"a": 5.469, "b": 23.8, "c": 5.479, "beta": 91.06}, "sites": [["V", "2a", 0, 0, 0], ["V", "2a", 0.4745, 0, 0.5254], ["V", "4b", 0.0445, 0.1667, 0.544], ["V", "4b", 0.4935, 0.1667, 0.0471], ["O", "2a", 0.269, 0, 0.7275], ["O", "4b", 0.2508, 0.1664, 0.7552], ["O", "4b", 0.2924, 0.1665, 0.2548], ["F", "2a", 0.2608, 0, 0.2423], ["F", "2a", 0.751, 0, 0.7349], ["F", "2a", 0.7695, 0, 0.2287], ["F", "4b", 0.0175, 0.2631, 0.962], ["F", "4b", 0.0215, 0.4035, 0.964], ["F", "4b", 0.0228, 0.072, 0.9634], ["F", "4b", 0.0236, 0.0964, 0.4597], ["F", "4b", 0.0238, 0.4292, 0.4678], ["F", "4b", 0.028, 0.2371, 0.4603], ["F", "4b", 0.2729, 0.3328, 0.2145], ["F", "4b", 0.2729, 0.333, 0.7098]], "relaxed_in": "r²SCAN+U+rVV10 (U = 1 eV on V)", "starting_structure": "a calculated one from the Materials Project"}, "ground_state": {"method": "r²SCAN+U+rVV10", "program": "dft", "energy_above_hull_meV_per_atom": 15, "magnetic_order": "antiferromagnetic"}, "notes_on_the_results": {"notes": ["Electrons: 3.27 mₑ along [101], 310 along [10−1] and over 4300 along b, with a harmonic mean of 9.69. Within the layers the mass runs from 3.27 mₑ along [101] to 310 along [10−1], with a harmonic mean of 6.46, or 6.13 with the heavier counted as 50. Their density-of-states mass, with all bands and valleys, is 10.9 mₑ. At the edge's own wavevector, the next band of its spin lies 0.10 eV higher. Among the states within 0.1 eV of the edge, that vertical distance falls to about 0.03 eV.", "Holes: 6.73 mₑ along [10−1], 14.1 along [101] and over 100000 along b, with a harmonic mean of 13.7. Within the layers the mass runs from 6.73 mₑ along [10−1] to 14.1 along [101], with a harmonic mean of 9.12. Their density-of-states mass, with all bands and valleys, is 7.59 mₑ. At the edge's own wavevector, the next band of its spin lies 1.61 eV lower. Among the states within 0.1 eV of the edge, that vertical distance falls to about 1.50 eV.", "The gap of these bands, 1.82 eV, is well under HSE06's, 3.57, but HSE06 can overstate the gaps of such compounds, so either may be the nearer.", "The magnetic cell is twice as large as the crystal's primitive cell. That folds the bands, so the next band can be the same one, brought from another wavevector.", "The remaining notes are on the crystal's structure and ground state.", "The crystal's relaxation began in space group P1 with 30 atoms in the primitive cell, and ended within 0.03 Å of the higher symmetry of space group Cm."], "on_the_method": {"known_error": "We have no test on magnets or on bands as narrow as its electrons' and holes', whose masses depend strongly on the functional and the U, and whose real carriers often hop as small polarons."}}, "run_times": {"this_property": ["r²SCAN+U+rVV10 single point with band energies, 8 runs (60 atoms, 64 k-points, spin-polarised): from 3.9 min (bands at 1 k-point) to 10 min (bands at 160 k-points) on 16 vCPUs (AMD EPYC), summing to 62 min.", "BoltzTraP2, band interpolation and Boltzmann transport (60 atoms, 34 bands, 298 irreducible k-points): 11 s on 4 vCPUs (AMD EPYC).", "Together these used 17 vCPU-hours."]}}